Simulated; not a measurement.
{"formula": "Hf2V3Ga", "space_group": "R-3m", "property": "optical response and colour of a metal", "method": {"name": "r²SCAN", "program": "dft", "known_error": "In our tests on 21 metals, its reflectance near 633 nm missed the measured one by 4 percentage points in the median, but by 19 to 28 in copper, TiN and AuAl₂, and in an earlier test by 38 in VN."}, "notes": ["The spectrum is that of independent particles, without local fields or spin–orbit coupling. The free electrons' damping isn't calculated, but taken as 0.1 eV. The transitions between bands are smeared by 0.1 eV, and their lifetimes, which would smooth peaks and dips, are left out.", "A reflectance is a flat surface's at normal incidence, and the colour is that of its mirror reflection in daylight. They and ε are means over polarisations. The film is free-standing and has that mean ε, and the sunlight is AM1.5G. The sphere is far smaller than the wavelength, and a value for a range is a mean over photon energy.", "These are the figures of the magnetic order that is given, and can change much with that order. The plasma energy and colour can be far off if the moments are false. Its magnetic order, with its orbitals, has less symmetry than the structure, and so adds to any difference between polarisations. Domains, or warmth, would average that part out.", "The lowest plasmon is taken as the first energy at which ε₁ rises through zero with an ε₂ under 2, or under 5 if that zero is sharp. The strongest peak of energy loss can lie far higher. Over 8 eV ε₁ often grazes zero, so the plasmon can be many eV wide, and another zero could have counted. Its energy hasn't been tested against measurement.", "The remaining notes are on the crystal's structure and ground state.", "r²SCAN can give a metal moments that are too large, or that the real one lacks, and can choose the wrong order."], "caution": "The crystal's structure or ground state is in some doubt; see the notes after the results.", "structure": {"cell": {"a": 5.185, "c": 12.969}, "sites": [["Hf", "6c", 0, 0, 0.3753], ["V", "9d", 0.5, 0, 0.5], ["Ga", "3a", 0, 0, 0]], "relaxed_in": "r²SCAN", "starting_structure": "a calculated one from the Alexandria database"}, "values": {"unscreened_plasma_energy_of_free_electrons_eV": 3.67, "polarisation_of_plasmon_and_onset": "along c", "lowest_plasmon_eV": 18.45, "interband_onset_eV": null, "reflectance_percent": {"450 nm": 51, "550 nm": 52, "633 nm": 56, "650 nm": 56}, "permittivity_at_633_nm": {"ε1": -1.6, "ε2": 21}, "interband_ε2": {"0.5 eV": 66, "0.75 eV": 49, "1 eV": 34, "1.25 eV": 29, "1.5 eV": 28, "2 eV": 20, "3 eV": 16, "5 eV": 7.8}, "plasmonic_quality_−ε1/ε2_at_633_nm": 0.08, "colour_CIELAB": {"L*": 78, "a*": 1, "b*": 1, "C*": 2}, "sunlight_absorbed_by_an_opaque_piece_percent": 42, "daylight_through_a_10_nm_film_percent": 24, "width_of_hyperbolic_range_eV": null, "absorption_of_a_small_sphere_in_water_um2_per_um3": {"400 to 700 nm": 14, "700 to 1350 nm": 5.0}, "mean_interband_ε2_from_800_to_2500_nm": 39}, "ground_state": {"method": "r²SCAN", "program": "dft", "energy_above_hull_meV_per_atom": 40, "magnetic_order": "ferrimagnetic"}, "notes_on_the_results": {"notes": ["The free electrons' plasma energy is 3.67 eV (3.5 across c and 3.9 along c). The plasmon is given for light polarised along c, where the crystal conducts best. That polarisation's ε₁ first rises through zero at 1.35 eV, but with an ε₂ of 30 that is too damped to count as a plasmon. The lowest zero that is sharp, or has little loss, is the plasmon at 18.45 eV.", "For light polarised along c, the ε₂ of the transitions between bands is already over 1 at 0.3 eV, the lowest energy that is looked at, so no onset is given. A clear window, in which it stays under 1 just above the plasmon, is looked for only where the plasmon lies under 5 eV.", "At 633 nm, by axis, ε is −0.37 + 20i across c and −4.1 + 23i along c. Depending on the polarisation, the reflectance runs from 52 to 59%, a contrast of 7 points.", "The absorption of a small sphere of it in water has no strong, clear peak between 0.5 and 5 eV, but rises to 62 μm² per μm³ by 5 eV. The sphere's plasmon needs ε₁ near −3.5 and a small ε₂.", "From 1.83 eV to 3.24 eV, ε₁ is negative for one polarisation and positive for another, and that is the widest of several such stretches. But to count as hyperbolic it has to be larger in size than ε₂ in both, and no such range is 0.05 eV wide. Within that stretch it comes nearest at 2.32 eV, where ε is 2.8 + 17i across c and −3.8 + 20i along c.", "The order of its spins splits polarisations that the structure makes alike, so its contrast between polarisations and any hyperbolic range may owe something to that order, and aren't given as values.", "The remaining notes are on the crystal's structure and ground state.", "A non-collinear magnetic order, of which none was calculated, is likely to be lower.", "In its magnetic order, a distortion strains the crystal by up to 0.9%, which is averaged out in the structure that is given."]}, "run_times": {"this_property": ["r²SCAN single point with independent-particle optics (6 atoms, 1,024 k-points, 110 bands, k·p interpolation between the k-points, spin-polarised): 1.9 min on 16 vCPUs (AMD EPYC)."]}}